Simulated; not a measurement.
{"formula": "TaTe2", "space_group": "C2/m", "property": "band gap", "method": {"name": "HSE06, without phonons or spin–orbit coupling, but for the values that name the coupling", "program": "dft"}, "notes": ["HSE06's band edges were sought on its k-mesh, at points where the ground state's bands lie at or near their edges, and where its own levels pointed to a narrower gap. So a place that symmetry doesn't fix is usually taken from those bands, and is only rough.", "The change that spin–orbit coupling makes to the gap is from HSE06 made self-consistent with it.", "The gap with the coupling is the one to compare with measurement.", "In our tests on 16 gaps under 4 eV, HSE06 with the coupling was 0.2 eV narrower than measured on average, and it can be 1 eV narrower in an ionic crystal.", "Coordinates of k are in the reciprocal axes of the conventional cell.", "The remaining notes are on the crystal's structure and ground state.", "A crystal with this formula and space group has been made, but this one began from another, predicted structure, and needn't have the same arrangement of atoms."], "caution": "The crystal's structure or ground state is in some doubt; see the notes after the results.", "values": {"band_gap_eV": 0.22, "gap_type": "indirect", "valence_top_at": "zone-boundary point k = (1, 0, −0.5)", "conduction_bottom_at": "near k = (1, 0.43, −0.5)", "least_direct_gap_eV": 0.7, "least_direct_gap_at": "Γ", "band_gap_with_spin_orbit_eV": 0.12, "least_direct_gap_with_spin_orbit_eV": 0.54}, "structure": {"cell": {"a": 13.166, "b": 3.659, "c": 7.365, "beta": 111.23}, "sites": [["Ta", "4i", 0.1179, 0, 0.0509], ["Te", "4i", 0.2148, 0, 0.7574], ["Te", "4i", 0.4746, 0, 0.7561]], "relaxed_in": "r²SCAN+rVV10", "starting_structure": "a calculated one from the Alexandria database"}, "ground_state": {"method": "r²SCAN+rVV10", "program": "dft", "energy_above_hull_meV_per_atom": 35, "band_gap_eV": 0.0, "band_gap_with_spin_orbit_eV": 0.0, "magnetic_order": "none"}, "notes_on_the_results": {"notes": ["The remaining notes are on the crystal's structure and ground state.", "The crystal lies 35 meV per atom above another structure of this formula, one from the Materials Project in space group C2/m too but with its atoms arranged differently.", "The ground state's bands, in r²SCAN+rVV10, touch or overlap only slightly, and that functional can close a real gap."], "on_the_method": {"known_error": "In our tests on 27 semiconductors to which it gave under 1 eV, HSE06 missed the measured gap by 0.2 eV on average."}}, "run_times": {"this_property": ["HSE06 single point with band energies, 4 runs (6 atoms): from 19 s (60 k-points, bands at 5 k-points) to 38 s (108 k-points, bands at 10 k-points) on 16 vCPUs (AMD EPYC), summing to 1.8 min.", "HSE06 single point, 2 runs (6 atoms): 34 s (60 k-points) and 44 s (108 k-points) on 16 vCPUs (AMD EPYC).", "HSE06+SOC single point with band energies, 4 runs (6 atoms, 60 k-points): from 2.5 min (bands at 6 k-points) to 3.8 min (bands at 2 k-points) on 16 vCPUs (AMD EPYC), summing to 12 min.", "Together these used 4.2 vCPU-hours."]}}